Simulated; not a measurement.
{"formula": "BaRh2GeAs", "space_group": "I4mm", "property": "Bader charges", "method": {"name": "r²SCAN, with Bader's analysis of the density", "program": "our DFT code", "known_error": "In our tests on over 100 crystals, our DFT code's and VASP's mean charges of an element differed by 0.01 e in the median, and by about 0.3 e at most, in perchlorates, where our DFT code's match a calculation with all the electrons."}, "notes": ["A Bader charge is not an oxidation state: in a salt it's usually smaller, and in an alloy it also counts how the atoms share the space.", "Our own script averages the atoms' charges, and gives any maximum of the density on a bond between two like atoms of a non-metal or metalloid to those atoms.", "Electrons between the atoms, as in an electride, count as an atom's unless the density has a maximum there."], "structure": {"cell": {"a": 4.093, "c": 12.914}, "sites": [["Ba", "2a", 0, 0, 0], ["Rh", "4b", 0, 0.5, 0.2463], ["Ge", "2a", 0, 0, 0.3491], ["As", "2a", 0, 0, 0.6451]], "relaxed_in": "r²SCAN", "starting_structure": "a calculated one from the Open Quantum Materials Database"}, "values": {"mean_charges_e": {"Ba": 1.32, "Rh": -0.39, "Ge": -0.13, "As": -0.4}, "mean_basin_volumes_Å3": {"Ba": 26.8, "Rh": 19.0, "Ge": 21.3, "As": 22.1}}, "ground_state": {"method": "r²SCAN", "program": "our DFT code", "energy_above_hull_meV_per_atom": 0, "magnetic_order": "none"}, "run_times": {"this_property": ["Our DFT code, r²SCAN single point with Bader charges (5 atoms, 800 k-points): 24 s on 4 vCPUs (AMD EPYC)."]}}